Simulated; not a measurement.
{"formula": "KAl3(SO4)2(OH)6", "space_group": "R-3m", "property": "sound speeds, the Debye temperature, and rough estimates of the thermal conductivity", "method": {"name": "Christoffel's equation for sound, starting from the crystal as relaxed in LDA", "program": "dft", "run_in": "LDA", "by_quantity": ["Debye temperature, longitudinal speed of sound, transverse speed of sound: LDA, from the elastic constants"], "in_general": "The elastic constants, from strained cells in the ground state's own method, give the speeds and the Debye temperature. Cahill's model gives the conductivity of a glass, and Slack's formula a rough one for the crystal, with no scattering calculated and the anharmonicity guessed from Poisson's ratio. In our test on 51 measured crystals, with r²SCAN's elastic constants, Slack's was typically off by a factor of 2.6, either way. The ground state's own program gives the stresses. Our own scripts fit the elastic constants to them, and apply the published formulas."}, "values": {"longitudinal_sound_speed_of_a_polycrystal_in_km/s": 7.34, "shear_sound_speed_of_a_polycrystal_in_km/s": 4.51, "Debye_mean_of_the_sound_speeds_in_km/s": 4.91, "highest_sound_speed_in_any_direction_in_km/s": 8.42, "lowest_sound_speed_in_any_direction_in_km/s": 4.0, "acoustic_impedance_of_a_polycrystal_in_MRayl": 22.1, "Debye_temperature_from_the_elastic_constants_in_K": 708, "least_lattice_thermal_conductivity_at_300_K_by_Cahill's_model_in_W/(m_K)": 1.59, "lattice_thermal_conductivity_at_300_K_by_Slack's_formula_in_W/(m_K)": 9.0}, "structure": {"cell": {"a": 6.911, "c": 16.598}, "sites": [["K", "3a", 0, 0, 0], ["Al", "9d", 0.5, 0, 0.5], ["H", "18h", 0.1329, 0.8671, 0.5538], ["S", "6c", 0, 0, 0.3079], ["O", "6c", 0, 0, 0.3964], ["O", "18h", 0.1165, 0.8835, 0.7219], ["O", "18h", 0.1266, 0.8734, 0.1397]], "relaxed_in": "LDA", "starting_structure": "a measured one from the Crystallography Open Database"}, "notes_on_the_results": {"notes": ["Sound, from the elastic constants by the DFT code's LDA: in a polycrystal 7.34 km/s lengthwise and 4.51 in shear, from a bulk modulus of 80.3 GPa, a shear modulus of 61.1 GPa and a density of 3.01 g/cm³. Its acoustic impedance is 22.1 MRayl.", "The three waves' speeds in km/s are 8.41, 5.10 and 4.28 along a; 5.58, 4.32 and 4.32 along c. Over all directions they range from 4.00 to 8.42.", "Debye temperature: 708 K, from a mean speed of 4.91 km/s, which is over the single crystal's directions and weights the slowest waves most.", "Cahill's model gives 1.59 W/(m K) at 300 K for the conductivity that its lattice would have as a glass, which is roughly the least that it could have.", "Slack's formula gives 9 W/(m K) at 300 K, for 26 atoms in the primitive cell and a Grüneisen parameter of 1.27, which is only guessed from Poisson's ratio, 0.20. No scattering of phonons was calculated."]}, "run_times": {"this_calculation": ["LDA relaxation in a fixed cell for the elastic constants, 5 runs (26 atoms, 108 k-points): from 6 s (3 steps) to 35 s (6 steps) on 16 vCPUs, summing to 76 s."]}}